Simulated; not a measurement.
{"formula": "Ir3PdGe4", "space_group": "Pm", "property": "Mössbauer parameters", "of": {"nucleus": "193Ir"}, "method": {"name": "r²SCAN", "program": "dft", "known_error": "These runs use's own PAW data, which differ from the ground state's."}, "notes": ["Spin–orbit coupling is left out, which can move the gradients at and beside Ir. In our tests it moved some heavy elements' by next to nothing, and Bi's in Bi₂Se₃ by over half."], "values": {"sites": {"Ir1": {"isomer_shift_mm_per_s": -0.64, "quadrupole_splitting_mm_per_s": 3.08, "Vzz_1e21_V_per_m2": 19.8, "asymmetry": 0.2, "Vzz_axis": "along b"}, "Ir2": {"isomer_shift_mm_per_s": -0.76, "quadrupole_splitting_mm_per_s": 3.03, "Vzz_1e21_V_per_m2": 18.8, "asymmetry": 0.51, "Vzz_axis": "along b"}, "Ir3": {"isomer_shift_mm_per_s": -0.62, "quadrupole_splitting_mm_per_s": 2.85, "Vzz_1e21_V_per_m2": 17.9, "asymmetry": 0.44, "Vzz_axis": "along b"}}, "mean_isomer_shift_mm_per_s": -0.68}, "structure": {"cell": {"a": 5.591, "b": 3.573, "c": 6.292, "beta": 90.39}, "sites": [["Ir", "1a", 0, 0, 0], ["Ir", "1a", 0.5, 0, 0.0843], ["Ir", "1b", 0.0016, 0.5, 0.5932], ["Pd", "1b", 0.503, 0.5, 0.494], ["Ge", "1a", 0.3005, 0, 0.7183], ["Ge", "1a", 0.8204, 0, 0.3682], ["Ge", "1b", 0.1862, 0.5, 0.2164], ["Ge", "1b", 0.6985, 0.5, 0.8776]], "relaxed_in": "r²SCAN", "starting_structure": "a calculated one from the Open Quantum Materials Database"}, "ground_state": {"method": "r²SCAN", "program": "dft", "energy_above_hull_meV_per_atom": 0, "magnetic_order": "none"}, "notes_on_the_results": {"notes": ["The parameters are for atoms at rest. Velocities are for the γ ray of 73 keV. The splitting has the sign of eQVzz, for the ground level's tabulated quadrupole moment Q of +751 mb (Stone, IAEA, INDC(NDS)-0833, 2021). A site's number counts its element's sites in the structure's order.", "By Löwdin's projections in the DFT code, Ir1's d orbitals hold 8.09 electrons, and dxy + dx²−y² − (dxz + dyz)/2 − dz² is −0.08, with z along the axis of Vzz; Ir2's d orbitals hold 8.10 electrons, and dxy + dx²−y² − (dxz + dyz)/2 − dz² is −0.09, with z along the axis of Vzz; Ir3's d orbitals hold 8.11 electrons, and dxy + dx²−y² − (dxz + dyz)/2 − dz² is −0.07, with z along the axis of Vzz. These counts move charge from anions to cations, so they compare only between sites with like neighbours, and to about 0.03 electron. A positive imbalance makes Vzz more positive, but uneven p orbitals, which aren't counted, often outweigh it.", "The isomer shift is against Ir metal, from the density at the nucleus by a straight line that is fitted to the measured shifts of 7 sites. So few sites make the known error itself unsure, and five of them are complex ions, which we calculated in salts of our own choice."]}, "run_times": {"this_property": ["r²SCAN single point with electric field gradients (8 atoms, 3,168 k-points): 62 s on 16 vCPUs (Intel Xeon).", "r²SCAN single point with electric field gradients on a coarser k-mesh as a check (8 atoms, 1,456 k-points): 3.7 min on 4 vCPUs (Intel Xeon).", "r²SCAN single point (8 atoms, 672 k-points): 23 s on 16 vCPUs (AMD EPYC).", "Together these used 37 vCPU-minutes."]}}